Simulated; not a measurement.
{"formula": "Ba2Ag2TeSeF2", "space_group": "P4mm", "property": "phonon spectrum", "method": {"name": "harmonic phonons by finite displacements in r²SCAN", "program": "The DFT code for the forces and phonopy 4.13 for the interpolation, with our own scripts for the force constants and sums", "known_error": "In our tests of r²SCAN on insulators without moments, the highest optical frequency at Γ, without any longitudinal shift, was typically 1.3% from the measured one (91 crystals) and the entropy at 298 K 1.2% (62), with nine in ten within about 6 and 4%, but one soft polar mode was 30% too low."}, "notes": ["The force constants are from frozen waves at 8 distinct wavevectors, on a superlattice that is at least 12 Å across.", "The LO–TO splitting is from Born charges and ε∞ found by perturbation theory with r²SCAN.", "The optical frequencies at Γ are without the shift of the longitudinal modes.", "The sums over the modes are given whether or not the crystal survives to each temperature, and leave out anharmonicity and thermal expansion.", "An instability between the calculated wavevectors could be missed, as could a weak one to a uniform strain.", "The Debye temperature is that of a Debye spectrum with the same mean frequency, and can lie far from the usual one, which rests on the sound waves.", "The dispersion's lines are in the reciprocal axes of the conventional cell, and run from Γ up to the wave that doubles the primitive cell. A point with * is interpolated, which is least sure for the lowest branches, and can make a real mode imaginary. At ζ = 0 the longitudinal modes have their shift for that direction.", "The values leave out spin–orbit coupling.", "The remaining notes are on the crystal's structure and ground state.", "r²SCAN puts Cu's and Ag's filled d levels too high, so such a compound's gap is typically 0.6 to 1.1 eV too narrow, and can close.", "With spin–orbit coupling a gap in r²SCAN is usually too narrow, so it needn't be nearer the real one than the gap without."], "structure": {"cell": {"a": 4.449, "c": 9.616}, "sites": [["Ag", "2c", 0.5, 0, 0], ["Ba", "1a", 0, 0, 0.3269], ["Ba", "1b", 0.5, 0.5, 0.6307], ["Te", "1a", 0, 0, 0.8102], ["Se", "1b", 0.5, 0.5, 0.1773], ["F", "2c", 0.5, 0, 0.4818]], "relaxed_in": "r²SCAN", "starting_structure": "a calculated one from the Open Quantum Materials Database"}, "values": {"has_imaginary_modes": false, "highest_frequency_cm-1": 325, "optical_frequencies_at_gamma_cm-1": [40, 40, 52, 52, 70, 70, 86, 86, 95, 95, 110, 116, 122, 122, 144, 195, 195, 201, 238, 238, 255], "highest_longitudinal_frequency_at_gamma_cm-1": 325, "frequencies_at_zone_boundary_cm-1": {"Z": [27, 27, 32, 32, 44, 55, 57, 57, 70, 77, 77, 100, 100, 119, 121, 121, 133, 149, 195, 195, 201, 238, 238, 325], "M": [36, 43, 50, 52, 52, 61, 75, 81, 89, 89, 120, 120, 126, 129, 129, 135, 139, 139, 172, 195, 204, 204, 263, 280], "A": [36, 44, 51, 52, 52, 61, 74, 80, 88, 88, 119, 119, 127, 134, 134, 135, 136, 136, 172, 195, 204, 204, 262, 279], "X": [38, 41, 43, 44, 52, 64, 72, 74, 77, 77, 104, 104, 115, 118, 126, 130, 136, 143, 207, 208, 212, 226, 239, 252], "R": [38, 44, 48, 48, 54, 61, 62, 71, 72, 76, 104, 104, 116, 120, 130, 131, 135, 142, 207, 208, 211, 226, 239, 253]}, "dispersion_cm-1": {"(ζ, 0, 0)": {"ζ = 0": [0, 0, 0, 40, 41, 52, 53, 70, 70, 85, 86, 95, 110, 116, 118, 122, 125, 144, 195, 201, 228, 238, 245, 255], "ζ = 1/8*": [15, 19, 32, 42, 44, 54, 54, 65, 70, 85, 95, 96, 109, 114, 121, 123, 128, 141, 196, 202, 227, 237, 245, 253], "ζ = 1/4*": [27, 38, 43, 44, 51, 58, 59, 66, 70, 83, 97, 108, 111, 116, 117, 128, 132, 139, 200, 202, 223, 234, 242, 252], "ζ = 3/8*": [35, 41, 44, 46, 51, 60, 67, 67, 80, 81, 100, 110, 110, 117, 125, 130, 133, 142, 204, 205, 216, 229, 240, 252], "ζ = 1/2": [38, 41, 43, 44, 52, 64, 72, 74, 77, 77, 104, 104, 115, 118, 126, 130, 136, 143, 207, 208, 212, 226, 239, 252]}, "(ζ, ζ, 0)": {"ζ = 0": [0, 0, 0, 40, 41, 52, 53, 70, 70, 85, 86, 95, 110, 116, 118, 122, 125, 144, 195, 201, 228, 238, 245, 255], "ζ = 1/8*": [26, 27, 38, 44, 47, 55, 58, 62, 67, 92, 94, 102, 109, 114, 123, 124, 128, 139, 193, 202, 229, 232, 246, 255], "ζ = 1/4": [38, 40, 44, 50, 52, 57, 64, 71, 79, 96, 106, 113, 114, 117, 126, 130, 132, 135, 187, 203, 217, 220, 251, 265], "ζ = 3/8*": [37, 40, 47, 52, 52, 62, 69, 81, 83, 92, 116, 122, 125, 125, 129, 133, 135, 136, 178, 200, 204, 210, 259, 275], "ζ = 1/2": [36, 43, 50, 52, 52, 61, 75, 81, 89, 89, 120, 120, 126, 129, 129, 135, 139, 139, 172, 195, 204, 204, 263, 280]}, "(0, 0, ζ)": {"ζ = 0": [0, 0, 0, 40, 40, 52, 52, 70, 78, 85, 85, 95, 95, 112, 122, 122, 134, 150, 195, 195, 201, 238, 238, 325], "ζ = 1/8*": [8, 8, 13, 40, 40, 53, 53, 70, 75, 84, 84, 96, 96, 113, 122, 122, 134, 149, 195, 195, 201, 238, 238, 325], "ζ = 1/4*": [16, 16, 25, 37, 37, 54, 54, 69, 70, 81, 81, 98, 98, 116, 122, 122, 134, 149, 195, 195, 201, 238, 238, 325], "ζ = 3/8*": [23, 23, 34, 34, 37, 56, 56, 61, 70, 78, 78, 99, 99, 118, 121, 121, 133, 149, 195, 195, 201, 238, 238, 325], "ζ = 1/2": [27, 27, 32, 32, 44, 55, 57, 57, 70, 77, 77, 100, 100, 119, 121, 121, 133, 149, 195, 195, 201, 238, 238, 325]}}, "density_of_states": {"bin_width_cm-1": 20, "percent_of_modes": [0, 8, 14, 14, 7, 13, 17, 1, 1, 4, 9, 4, 5, 3, 0, 0, 0]}, "mean_frequency_cm-1": 121, "mean_frequency_by_element_cm-1": {"Ag": 63, "Ba": 95, "Te": 100, "Se": 116, "F": 217}, "debye_temperature_of_the_mean_frequency_K": 231, "widest_gap_cm-1": 22, "branch_groups": [{"branches": 18, "range_cm-1": [0, 150], "kinetic_energy_percent": {"Ag": 33, "Ba": 32, "Te": 17, "Se": 16}}, {"branches": 6, "range_cm-1": [172, 325], "kinetic_energy_percent": {"F": 95}}], "zero_point_energy_meV_per_atom": 22.4, "vibrational_free_energy_meV_per_atom": {"50 K": 21, "100 K": 14, "200 K": -14, "298 K": -54, "600 K": -219, "1000 K": -498}, "vibrational_entropy_J_per_K_mol_atoms": {"50 K": 8.2, "100 K": 19.0, "200 K": 33.8, "298 K": 43.3, "600 K": 60.4, "1000 K": 73.1}, "isochoric_heat_capacity_J_per_K_mol_atoms": {"50 K": 12.0, "100 K": 19.1, "200 K": 23.1, "298 K": 24.1, "600 K": 24.7, "1000 K": 24.9}, "isochoric_specific_heat_at_298_K_J_per_g_K": 0.262, "mean_on_site_force_constant_N_per_m": {"Ag": 31, "Ba": 85, "Te": 85, "Se": 69, "F": 54}, "rms_displacement_along_one_axis_at_298_K_Å": {"Ag": 0.166, "Ba": 0.105, "Te": 0.113, "Se": 0.116, "F": 0.118}, "rms_displacement_along_one_axis_at_0_K_Å": {"Ag": 0.055, "Ba": 0.039, "Te": 0.041, "Se": 0.047, "F": 0.067}, "rms_displacement_by_axis_at_298_K_Å": {"Ag": {"c": 0.147, "perpendicular to c": 0.176}, "Ba": {"c": 0.116, "perpendicular to c": 0.099}, "Te": {"c": 0.125, "perpendicular to c": 0.107}, "Se": {"c": 0.125, "perpendicular to c": 0.111}, "F": {"c": 0.123, "perpendicular to c": 0.115}}}, "ground_state": {"method": "r²SCAN", "program": "dft", "energy_above_hull_meV_per_atom": 4, "magnetic_order": "none"}, "notes_on_the_results": {"notes": ["The zone's boundary is listed only where a wave doubles the cell. The softest mode there has 40% of its kinetic energy on Ba, 33% on Ag and 12% on Se, and moves the atoms mostly perpendicular to c."]}, "run_times": {"this_property": ["r²SCAN single point, 13 runs (8 atoms, 128 k-points): 19 to 29 s each on 4 vCPUs (AMD EPYC), summing to 5.7 min.", "r²SCAN single point, 44 runs: from 11 s (16 atoms, 64 k-points) to 50 s (32 atoms, 32 k-points) on 16 vCPUs (AMD EPYC), summing to 17 min.", "r²SCAN DFPT permittivity and Born charges with their ground state (8 atoms, 72 k-points, 200-point k-mesh for the density and further k-points of its own for the field's response): 86 s on 4 vCPUs (AMD EPYC).", "phonopy, phonon spectrum and thermal properties from given force constants (8 atoms): 2 s on 4 vCPUs (AMD EPYC).", "phonopy, phonon density of states from given force constants (8 atoms): 2 s on 4 vCPUs (AMD EPYC).", "phonopy, phonon dispersion from given force constants (8 atoms): 2 s on 4 vCPUs (AMD EPYC).", "Together these used 5.0 vCPU-hours."]}}